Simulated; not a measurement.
{"formula": "Ti2O3", "space_group": "R-3c", "property": "the elastic constants, and the bulk, shear and Young's moduli", "method": {"name": "small strains, starting from the crystal as relaxed in rev-vdW-DF2", "program": "VASP 6.6.1", "run_in": "rev-vdW-DF2", "as_run": ["VASP strained the relaxed crystal, in rev-vdW-DF2."], "in_general": "The cell is strained slightly along each independent direction, its atoms are relaxed, and the elastic constants are read from the stresses, in the ground state's own method and magnetic order. The moduli are Hill's means for a dense polycrystal at 0 K. They say how a perfect crystal gives at first, and nothing of when it yields or breaks. Our DFT code, VASP or ABINIT gives the forces and stresses, and our own scripts fit the constants to them. Outside our DFT code they also relax the atoms, and they correct VASP's stress for its cutoff."}, "notes": ["VASP strained the relaxed crystal, in rev-vdW-DF2."], "structure": {"cell": {"a": 5.08, "c": 13.894}, "sites": [["Ti", "12c", 0, 0, 0.1545], ["O", "18e", 0.3126, 0, 0.25]], "relaxed_in": "rev-vdW-DF2", "starting_structure": "a measured one from the Crystallography Open Database"}, "values": {"bulk_modulus_in_GPa": 224, "shear_modulus_in_GPa": 89, "Young's_modulus_in_GPa": 235}, "notes_on_the_results": {"notes": ["Elastic constants in GPa (atoms relaxed under strains of about 2%, x along a and y in the plane of a and b): C₁₁ = 344, C₁₂ = 168, C₁₃ = 169, C₃₃ = 315, C₄₄ = 96.3, C₁₄ = −6.6.", "A polycrystal, by Hill's mean: bulk modulus 224 GPa, shear modulus 88.7 GPa, Young's modulus 235 GPa, Poisson's ratio 0.32."]}, "run_times": {"this_calculation": ["The learned potential PET-OMat, finite-difference Hessian to precondition DFT's relaxation, 4 runs (10 atoms): 10 to 13 s each on 4 vCPUs (Intel Xeon), summing to 47 s.", "VASP, rev-vdW-DF2 relaxation in a fixed cell for the elastic constants, 4 runs (10 atoms, 12×12×12 k-mesh): from 27 min to 38 min (both of those: 4 steps) on 16 vCPUs, summing to 2.1 h.", "Together these used 33 vCPU-hours."]}}